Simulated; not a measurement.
{"formula": "Cs3TlNp2Se6", "space_group": "C2/m", "property": "orbital make-up of the electronic states", "method": {"name": "r²SCAN+rVV10, with Löwdin's projections of the states", "program": "our DFT code", "known_error": "In our tests on 61 crystals, our DFT code and VASP agreed within 0.05 eV on a centre and 1 point on a share nine times in ten, but another choice of orbitals often changes a share by 10 to 60% of itself, and typically moves a centre by 0.1 eV, or by 0.3 for an early metal's d and 0.7 for a metal's p."}, "notes": ["Our DFT code projects the states on free atoms' orbitals, made orthogonal by Löwdin's method, and our own script averages over energy, so counts and shares are approximate.", "A shell's centre is the mean energy of the middle 80% of its filled states, over all its element's atoms, and its marks are the means around their 10% and 90% points. Its count includes its share of the bonds, so a formally empty shell has one too.", "Energies are from the valence-band top, and states are counted down to −12 eV, or −17 for Cs 5p, Tl 6s, Tl 6p, Np 6d and Se 4p. A shell may have gaps between its marks, so its centre is a mean and needn't be a level. Weight in a distant band can pull a mark far out, and the centre too.", "In reality the 5f states of Np are much changed by spin–orbit coupling and by correlation, which are left out, so their figures are only a rough guide.", "The shares of the highest filled and the lowest empty state are means over any states that are degenerate with them. Those within 0.3 eV can differ, since a flatter band nearby can outweigh that state.", "The rest of the states lies in shells that aren't named, such as most elements' outer s, or in no orbital, as between the atoms. Most metals' empty p shells aren't projected on, so their neighbours' counts and shares take in part of that weight.", "The empty d shell of Cs isn't projected on, so the other atoms' shares take in part of that weight.", "The d shell of Np is wide enough to take in part of the neighbours' states, so its weight in the filled states can be too high.", "These states are calculated without spin–orbit coupling, which would split Cs 5p, Se 4p and Tl 6p.", "The remaining notes are on the crystal's structure and ground state.", "A partly filled 5f shell has several states in r²SCAN, and a calculation can end in one that is up to 0.1 eV per atom above the lowest, with another gap and another ranking of the magnetic orders.", "The ground state's moments on neptunium are the spins alone, without the orbital moments that spin–orbit coupling brings. The real moments on neptunium, and their order, may be quite different, or they may vanish.", "r²SCAN puts the filled 5f levels of neptunium too high and the empty ones too low, so the real gap may be much wider than r²SCAN's.", "With spin–orbit coupling a gap in r²SCAN+rVV10 is usually too narrow, so it needn't be nearer the real one than the gap without.", "r²SCAN+rVV10 can choose the wrong magnetic order, or give one to a crystal that really has none."], "values": {"filled_shells": {"Cs 5p": {"electrons_per_atom": 6.0, "centre_eV": -8.79, "lower_mark_eV": -9.2, "upper_mark_eV": -8.3}, "Tl 6s": {"electrons_per_atom": 1.9, "centre_eV": -4.15, "lower_mark_eV": -5.1, "upper_mark_eV": -0.3}, "Tl 6p": {"electrons_per_atom": 1.0, "centre_eV": null, "lower_mark_eV": null, "upper_mark_eV": -1.1}, "Np 6d": {"electrons_per_atom": 2.3, "centre_eV": null, "lower_mark_eV": null, "upper_mark_eV": -1.3}, "Np 5f": {"electrons_per_atom": 3.9, "centre_eV": -1.21, "lower_mark_eV": -2.0, "upper_mark_eV": -0.6}, "Se 4p": {"electrons_per_atom": 4.7, "centre_eV": -2.01, "lower_mark_eV": -3.4, "upper_mark_eV": -0.8}}, "shares_within_0.3_eV_of_the_valence_band_top_percent": {"Se 4p": 58, "Tl 6s": 16, "Np 5f": 14, "Np 6d": 7, "the rest": 5}, "shares_within_0.3_eV_of_the_conduction_band_bottom_percent": {"Np 5f": 81, "Se 4p": 12, "Np 6d": 4, "the rest": 3}, "shares_of_the_highest_filled_state_percent": {"Se 4p": 58, "Tl 6s": 17, "Np 5f": 14, "Np 6d": 7, "the rest": 4}, "shares_of_the_lowest_empty_state_percent": {"Np 5f": 86, "Se 4p": 7, "Np 6d": 3, "Tl 6p": 1, "the rest": 3}}, "structure": {"cell": {"a": 20.53, "b": 4.318, "c": 9.759, "beta": 107.69}, "sites": [["Cs", "2a", 0, 0, 0], ["Cs", "4i", 0.3509, 0, 0.6645], ["Tl", "2c", 0, 0, 0.5], ["Np", "4i", 0.3286, 0, 0.1653], ["Se", "4i", 0.1734, 0, 0.6439], ["Se", "4i", 0.1809, 0, 0.0446], ["Se", "4i", 0.4654, 0, 0.2457]], "relaxed_in": "r²SCAN+rVV10", "starting_structure": "a calculated one from the Alexandria database"}, "ground_state": {"method": "r²SCAN+rVV10", "program": "our DFT code", "energy_above_hull_meV_per_atom": 15, "magnetic_order": "antiferromagnetic"}, "notes_on_the_results": {"notes": ["Part of Tl 6p lies far down, among the s bands, which pull its lower mark down to −11.9 eV, and can pull its centre too, which comes out at −3.53 eV, so neither is given as a value.", "Part of Np 6d lies far down, among the s bands, which pull its lower mark down to −12.3 eV, and can pull its centre too, which comes out at −3.73 eV, so neither is given as a value.", "The highest energy at which Cs 5p holds most of the states is −8.23 eV, and the next band begins 3.00 eV above that."]}, "run_times": {"this_property": ["Our DFT code, r²SCAN+rVV10 single point with density of states (12 atoms, 196 k-points, 1,014-point k-mesh for the density of states, spin-polarised): 11 min on 16 vCPUs (Intel Xeon)."]}}